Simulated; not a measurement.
{"formula": "Ca2PdAuAs2", "space_group": "P-6m2", "property": "surface energy and work function", "of": {"face": "(1 0 -1 0)", "terminations": ["PdAs, with AuAs at 1.24 Å beneath it as cut", "2 Ca, with AuAs at 1.24 Å beneath it as cut"]}, "method": {"name": "r²SCAN on a slab", "program": "dft", "known_error": "In our r²SCAN tests, work functions were 0.2 eV too low on average and up to 0.7 (37 faces of 16 crystals), and five elements' mean surface energies within 21% of measurement; compounds' are untested."}, "notes": ["The surface stress is rough: in our test on one face of a metal, it went from 0.8 to 1.9 N/m with the mesh and the thickness.", "The slab's two sides differ, so its energy and stress are their means, and any pair of numbers is in the order of the terminations.", "The slab is bare and stoichiometric. A learned potential (PET-OMat) chose its cut and starting positions, from which r²SCAN relaxed it, with its middle held. A reconstruction may have been missed, and no other thickness was tried.", "The values leave out spin–orbit coupling."], "values": {"mean_surface_energy_J_per_m2": 1.08, "work_function_eV": [4.92, 2.9], "mean_tensile_surface_stress_averaged_over_directions_N_per_m": 1.3, "outer_atoms_move_out_from_slab_middle_A": [{"Pd": -0.24, "As": 0.12}, {"Ca": -0.35}]}, "structure": {"cell": {"a": 4.302, "c": 8.229}, "sites": [["Ca", "2g", 0, 0, 0.2401], ["Pd", "1c", "1/3", "2/3", 0], ["Au", "1f", "2/3", "1/3", 0.5], ["As", "1d", "1/3", "2/3", 0.5], ["As", "1e", "2/3", "1/3", 0]], "relaxed_in": "r²SCAN", "starting_structure": "a calculated one from the Open Quantum Materials Database", "slab": {"atoms": 24, "thickness_A": 14.9, "surface_cell": {"a": 4.3, "b": 8.23, "gamma": 90.0}}}, "ground_state": {"method": "r²SCAN", "program": "dft", "energy_above_hull_meV_per_atom": 0, "magnetic_order": "none"}, "notes_on_the_results": {"notes": ["Relaxing forms new Pd–As bonds of 2.43 Å in place of severed ones.", "The cut breaks 16.9 Ca–As (3.17 to 3.28 Å), 11.3 Ca–Pd (3.17 Å), 5.6 Ca–Au (3.28 Å), 2.8 Au–As (2.48 Å) and 2.8 Pd–As (2.48 Å) bonds per nm², for the two new faces together.", "Another cut of this face gives 1.14 J/m², as the mean of its two sides.", "Another cut of this face gives 1.09 J/m², as the mean of its two sides."]}, "run_times": {"this_property": ["The learned potential PET-OMat, first guess at the structure, which DFT may not use (6 atoms): 11 s on 4 vCPUs (AMD EPYC).", "The learned potential PET-OMat, screening and relaxations of candidate slabs, 3 runs (at most 112 atoms): from 49 s (1 face) to 6.7 min (13 faces) on 16 vCPUs (AMD EPYC), summing to 9.4 min.", "r²SCAN relaxation in a fixed cell, 7 runs (cell with vacuum): from 20 s (12 atoms, 81 k-points, 4 steps) to 4.2 min (48 atoms, 25 k-points, 8 steps) on 16 vCPUs (Intel Xeon), summing to 16 min.", "r²SCAN single point, 9 runs: from 26 s (12 atoms, 832 k-points) to 2.7 min (48 atoms, 49 k-points, cell with vacuum) on 16 vCPUs (Intel Xeon), summing to 13 min.", "r²SCAN single point, 4 runs: from 32 s (6 atoms, 1,352 k-points) to 2.6 min (6 atoms, 1,560 k-points) on 4 vCPUs (Intel Xeon), summing to 5.7 min.", "Together these used 11 vCPU-hours.", "These runs were for 7 cuts of its faces together."]}}